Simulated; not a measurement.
{"formula": "BaCu2V2O8", "space_group": "I-42d", "property": "orbital make-up of the electronic states", "method": {"name": "r²SCAN+U (U = 3 eV on Cu and 1 eV on V), with Löwdin's projections of the states", "program": "our DFT code", "known_error": "In our tests on eleven compounds of Cr to Ni, VASP's U, which acts on other orbitals than our DFT code's, gave the d states 1 to 9 points more of the valence edge, in one made the lowest empty state another band's, and moved the d states' centre up by up to 0.4 eV and the anion's p down by up to 0.6 in the five where those were compared, while another choice of orbitals often changes a share by 10 to 60% of itself."}, "notes": ["Our DFT code projects the states on free atoms' orbitals, made orthogonal by Löwdin's method, and our own script averages over energy, so counts and shares are approximate.", "A shell's centre is the mean energy of the middle 80% of its filled states, over all its element's atoms, and its marks are the means around their 10% and 90% points. Its count includes its share of the bonds, so a formally empty shell has one too.", "What a shell has below the lowest energy that is counted, as in the 2s bands of N, O and F, is left out, so its count can be short.", "Energies are from the valence-band top, and states are counted down to −12 eV, or −17 for Ba 5p. A shell may have gaps between its marks, so its centre is a mean and needn't be a level. Weight in a distant band can pull a mark far out, and the centre too.", "The U lowers the filled states of the shell that it acts on and raises the empty ones, so these figures depend on its size.", "The shares of the highest filled and the lowest empty state are means over any states that are degenerate with them. Those within 0.3 eV can differ, since a flatter band nearby can outweigh that state.", "The rest of the states lies in shells that aren't named, such as most elements' outer s, or in no orbital, as between the atoms. Most metals' empty p shells aren't projected on, so their neighbours' counts and shares take in part of that weight.", "The empty d shell of Ba is projected on for the shares, and not for the counts.", "The d shell of Ba is wide enough to take in part of the neighbours' states, so its weight in the filled states can be too high.", "These states are calculated without spin–orbit coupling, which would split Ba 5p.", "The remaining notes are on the crystal's structure and ground state.", "In our tests on ten oxides and oxychlorides of divalent Cu, the gap in r²SCAN with a U missed measured ones by 0.4 eV on average, and was from 1.0 too narrow to 0.4 too wide.", "r²SCAN+U can choose the wrong magnetic order, or give one to a crystal that really has none."], "caution": "The crystal's structure or ground state is in some doubt; see the notes after the results.", "values": {"filled_shells": {"Ba 5p": {"electrons_per_atom": 5.9, "centre_eV": -10.48, "lower_mark_eV": -10.7, "upper_mark_eV": -9.5}, "Cu 3d": {"electrons_per_atom": 9.1, "centre_eV": -3.24, "lower_mark_eV": -5.3, "upper_mark_eV": -1.1}, "V 3d": {"electrons_per_atom": 2.9, "centre_eV": -3.26, "lower_mark_eV": -4.8, "upper_mark_eV": -1.7}, "O 2p": {"electrons_per_atom": 4.9, "centre_eV": -2.47, "lower_mark_eV": -4.7, "upper_mark_eV": -0.7}}, "shares_within_0.3_eV_of_the_valence_band_top_percent": {"O 2p": 73, "Cu 3d": 21, "V 3d": 3, "the rest": 3}, "shares_within_0.3_eV_of_the_conduction_band_bottom_percent": {"Cu 3d": 58, "O 2p": 19, "V 3d": 16, "the rest": 6}, "shares_of_the_highest_filled_state_percent": {"O 2p": 74, "Cu 3d": 22, "V 3d": 2, "the rest": 2}, "shares_of_the_lowest_empty_state_percent": {"Cu 3d": 60, "V 3d": 17, "O 2p": 16, "Ba 5d": 1, "the rest": 7}}, "structure": {"cell": {"a": 12.819, "c": 8.121}, "sites": [["Ba", "4a", 0, 0, 0], ["Ba", "4b", 0, 0, 0.5], ["Cu", "16e", 0.1583, 0.1755, 0.2564], ["V", "8d", 0.4461, 0.25, 0.125], ["V", "8d", 0.9028, 0.25, 0.125], ["O", "16e", 0.0199, 0.6628, 0.0322], ["O", "16e", 0.0226, 0.6599, 0.5246], ["O", "16e", 0.1304, 0.1825, 0.4895], ["O", "16e", 0.172, 0.677, 0.268]], "relaxed_in": "r²SCAN+U (U = 3 eV on Cu and 1 eV on V)", "starting_structure": "a measured one from the Crystallography Open Database"}, "ground_state": {"method": "r²SCAN+U", "program": "our DFT code", "energy_above_hull_meV_per_atom": 0, "magnetic_order": "antiferromagnetic"}, "notes_on_the_results": {"notes": ["The highest energy at which Ba 5p holds most of the states is −10.25 eV, and the next band begins 4.20 eV above that.", "The remaining notes are on the crystal's structure and ground state.", "The electrons with a U may settle in several states, and this is the lowest that a search found in this cell."]}, "run_times": {"this_property": ["Our DFT code, r²SCAN+U single point with density of states, 2 runs (52 atoms, 4×4×4 k-mesh, 8×8×8 k-mesh for the density of states, spin-polarised): 27 to 28 min each on 16 vCPUs (AMD EPYC).", "Of these, the runs added for the analysis of the shells (methods run: r²SCAN+U) used 7.4 vCPU-hours.", "Of these, the runs added for the analysis of the band edges (methods run: r²SCAN+U) used 7.2 vCPU-hours.", "A calculation may also rest on runs that weren't added for it."]}}